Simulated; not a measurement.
{"formula": "Ba3AgNb2O9", "space_group": "C2/m", "property": "magnetic ground state among collinear orders", "method": {"name": "r²SCAN", "program": "dft", "known_error": "On insulators without a U in our tests, it told rightly whether a magnet has a net moment or is an antiferromagnet in 124 of 135, missed measured ordered moments by 0.4 μB on average, and gave an order to 9 of 22 that really have none. Its competing phases and elements may have used one too. Put on one zero, their energies agreed within 0.13 meV per atom in nine of ten, but about one magnetic run in fifty ended in another state."}, "notes": ["The moments are spins alone, and a site's is that within a sphere whose radius is about 0.4 of its atom's shortest bond.", "A label such as O4 counts that element's sites, in the structure's order."], "caution": "Some of these results are doubtful; see the notes after them.", "values": {"magnetic_order": "antiferromagnetic", "kind_of_order_is_decided_in_this_method": true, "net_moment_μB_per_formula_unit": 0.0, "site_moments_μB": {"Ag": [0.47, -0.47], "O4": [0.1, -0.1]}, "list_of_orders_from_another_structure_or_filling": [{"order": "the ground state's order (spins opposed in all of the Ag–Ag pairs at 5.78 Å, half at 5.93 Å and all at 7.29 Å)", "energy_meV_per_magnetic_atom": -12.4}, {"order": "spins opposed in all of the Ag–Ag pairs at 5.78 Å, half at 5.93 Å and none at 7.29 Å", "energy_meV_per_magnetic_atom": -12.3}, {"order": "spins opposed in none of the Ag–Ag pairs at 5.78 Å, none at 5.93 Å and all at 7.29 Å", "energy_meV_per_magnetic_atom": -8.1}, {"order": "spins opposed in none of the Ag–Ag pairs at 5.78 Å, all at 5.93 Å and none at 7.29 Å", "energy_meV_per_magnetic_atom": -7.2}, {"order": "parallel spins", "energy_meV_per_magnetic_atom": 0}]}, "structure": {"cell": {"a": 10.348, "b": 5.785, "c": 7.293, "beta": 93.5}, "sites": [["Ag", "2a", 0, 0, 0], ["Ba", "2c", 0, 0, 0.5], ["Ba", "4i", 0.3318, 0, 0.1657], ["Nb", "4i", 0.3383, 0, 0.6694], ["O", "2d", 0, 0.5, 0.5], ["O", "4f", 0.25, 0.25, 0.5], ["O", "4i", 0.1952, 0, 0.8164], ["O", "8j", 0.0743, 0.2591, 0.1888]], "relaxed_in": "r²SCAN", "starting_structure": "a calculated one from the Alexandria database"}, "ground_state": {"method": "r²SCAN", "program": "dft", "energy_above_hull_meV_per_atom": 24}, "notes_on_the_results": {"notes": ["By their coarse meshes of k-points, the list's energies can be several meV off.", "The runs in the list of orders had another structure, spin state or filling of the orbitals than the ground state, so their energies don't measure the coupling of its spins.", "The crystal's relaxation began in space group P-3m1 with 15 atoms in the primitive cell, and didn't keep that symmetry.", "Spins are opposed in all of the Ag–Ag pairs at 5.78 Å and in half at 5.93 Å. The spins form alternating (1 1 −1) layers, 4.2 Å apart.", "This is the lowest state found from 24 collinear starts. The list's distances and energies, per Ag, are from rougher runs with fewer k-points, on one structure close to the final one. With the two compared states relaxed and with the full k-points, this state lies 12.4 meV per Ag below parallel spins. The list leaves out further states, from +0.9 up.", "The starting structure's symmetry leaves electrons in a partly filled degenerate level, so strains that split it were tried too, and led to this state.", "Parallel spins gain 184 meV per Ag on leaving the crystal's symmetry, under which the electrons share a degenerate level's orbitals equally. That comes from filling some of those orbitals rather than others, together with the distortion, and mostly from the filling if the atoms hardly move. The comparison of the orders allows for it.", "Without a U, the gap in r²SCAN of a compound with moments on an open d shell can be several times too narrow."]}}